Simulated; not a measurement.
{"title": "Selective deposition: Ru(tmm)(CO)₃ [tricarbonyl(trimethylenemethane)ruthenium] on a layer of the inhibitor Si(nPr)(OMe)₃ [trimethoxy(propyl)silane] on bare C54-TiSi₂(001)", "layer": {"each_molecule_binds_by": "Si(nPr)(OMe)₃ → SiC₅H₁₃O₂* + CH₃O*", "molecules_in_the_full_cell": 2, "molecules_per_nm2": 1.3, "note": "The layer is taken as given here, whether or not it would form and last at a process's temperature."}, "notation": "A star marks what is bound to the surface, and an inhibitor's group is written as its formula in square brackets.", "series": [{"series": "Selective deposition: Ru(tmm)(CO)₃ [tricarbonyl(trimethylenemethane)ruthenium] on a layer of Si(nPr)(OMe)₃ [trimethoxy(propyl)silane] on each surface", "what_changes": "the surface"}, {"series": "Selective deposition: each precursor on a layer of Si(nPr)(OMe)₃ [trimethoxy(propyl)silane] on bare C54-TiSi₂(001)", "what_changes": "the precursor"}, {"series": "Selective deposition: Ru(tmm)(CO)₃ [tricarbonyl(trimethylenemethane)ruthenium] on a layer of each inhibitor on bare C54-TiSi₂(001)", "what_changes": "the inhibitor"}], "method": {"slab": "The slab was cut from the bulk crystal, with 4 atomic layers. The lowest 2 are held at the bulk's places. Learned potentials proposed the layer's packing. For this record DFT relaxed all but the 48 held atoms of the slab's 148 (Ti₃₂Si₆₆C₁₂H₃₂O₆), in a periodic cell of 12.55 by 12.62 Å at 98° (1.57 nm²) that is 27.5 Å high. Those atoms and that height are the full layer's.", "dft": "Plane-wave PAW DFT, with a cutoff of 540 eV (around which the plane waves fade out), a 2×2 mesh of k-points shifted from Γ by 0.5 and 0.5 of a step, Gaussian smearing of 0.2 eV and a dipole correction. Each gas is one molecule in a box, at the same cutoff. Structures were converged on r²SCAN+rVV10's own forces, to 0.05 eV/Å, or at worst 0.1, unless a doubt says otherwise, by our optimiser, in which a learned potential only chooses the next point. Each energy is then a single point with a search for lower electronic states, magnetic ones included. The values in optB88-vdW and rev-vdW-DF2 are such single points on r²SCAN+rVV10's structures, and not those methods' own minima or saddles.", "search": "The structures were proposed by the potential PET-MAD (PET-MAD-S 1.6, learned from r²SCAN without spin), with D3(BJ) added. For binding, the whole precursor was dropped on the layer from up to 32 starts, and the lowest were briefly annealed with the layer. A reaction's own start counts as bound too, unless the potential's way in to it has a hump that would hinder it. A lower start behind such a hump is noted, or listed as a reaction if it binds by over 1.8 eV. Each search's energies count from the lowest, in DFT, of a few forms of the layer alone, among them any lower one that it had itself made. These reactions were searched, unless a note says otherwise: the sort that is fastest on the clean face and up to two others, at the roomiest places that the layer leaves, and the likeliest of a few sorts of attack on the inhibitor. For each, the precursor was lowered into the layer from up to 32 starts, held with its bonds half made, and annealed. The lowest structures were climbed to saddles, or scanned along those bonds. Where the top was low, the precursor was also drawn back out by stages, to look for a higher point on its way in. DFT then converged the best path's top and its products, but didn't follow the path between them. A saddle has a negative curvature in DFT along the reacting bonds, and may have soft unstable motions besides. Where none was reached, the top is a structure that springs held, without the springs' energy, which can lie above or below the true saddle. Where the way in has a top too, the values are for the one whose free energy at 500 K is estimated to be higher, and each rate takes whichever is higher by its own method and temperature. A second learned potential also annealed some of the best structures, and its structure is used where DFT found that clearly lower. A lower pose or path, or another reaction altogether, may exist.", "states": "All of these are r²SCAN+rVV10's, unless a key names another method. An atom's number is its place in the cell, and a bonded neighbour is any atom within about 1.3 times the sum of the covalent radii, which at a saddle can be a mere contact. Energies count from the surface before the step, with any arriving gas far away. Bader's charges are left out where their basins were doubtful, and on a slab with covalent bonds between like atoms, where their signs can mislead. Löwdin's are on another scale, and are too positive by the electrons that their orbitals miss, as their mean shows. The dipole is the whole cell's, and is positive where its positive end is on top. The room above a site is the mean distance to the inhibitors' nearest heavy atom from points 1.5, 3 and 4.5 Å above it, each counted up to 6 Å. Positions are those of the precursor and the atoms that hold it, with the vacuum along +z.", "rates": "Rates are by transition-state theory, from each named method's energies on r²SCAN+rVV10's structures, with a value for each temperature. The spread is the range of the methods' logarithms. rev-vdW-DF2 and optB88-vdW are close kin, so their agreement shows little. Gases are ideal, with their translation, rigid rotation, symmetry number and spin. Estimated vibrations come from a rule of ours, which turns a gas's rigid motions into soft vibrations and is fitted to calculated ones, so their prefactors are only typical ones. On 919 calculated states, most of them outside that fit, it misses the free energy's thermal part by 12% on average (about 13-fold in a rate at 280 °C), and by far more with bulky ligands, so it's shifted to match a like calculated state where there is one. For a bulky precursor that is bonded or reacting on an insulator's layer, that shift instead comes from fits of ours to how tightly its structure is held, made on about 4,000 calculated states. With each face left out in turn, they miss those states' thermal part by 5% on average (about threefold in a rate at 250 °C). They're less sure in the most crowded states, and at a top that is no saddle. On a conductor's layer the same fits are used, and are less sure, since they were made on insulators. They're corrected there by half of their mean miss on the clean face, for that precursor or else for others. Every site is taken to cover 0.2 nm², to match the calculated one, to ignore its neighbours and to trap each molecule that strikes it while it's empty. Desorption follows from that by detailed balance. “At once” marks a constant over kT/h, about 10¹³ s⁻¹, where this theory fails and no spread is given. A reaction's rate is how fast an unreacted site is converted for good, if that were its only reaction. A product can fall back until its by-product leaves, or until a further step uses it up, which is assumed to take a second. Only the time that a site spends unreacted is counted, so a rate can exceed that step's. The rate includes the wait for a molecule, so it can't exceed the collisions, and methods that all reach that limit may still differ on the barrier. Tunnelling, other conformers and a weakly bound molecule's free gliding are left out, so the spread isn't the whole error. These are single steps on an ideal face, and not rates of growth."}, "known_errors": ["This method's transition states missed our check against measurements: r²SCAN+rVV10 put 18 of 19, mostly of small molecules on silicon and metals, lower against the gas than experiments do, and was off by 0.38 eV on average (76% of their mean size, or 3.7 decades in a rate at 250 °C), and rev-vdW-DF2 by 0.30 eV (59%). A second check judged r²SCAN+rVV10's mean errors by pass marks that we fixed beforehand. Its measurements are mostly of small molecules, and its desorptions mostly of weakly bound ones, near 200 K. The 55 free-energy barriers to desorption from metals were 22% off, mostly too high, which passes, but is no better than guessing one value for all (rev-vdW-DF2 was 30% off, mostly too low, and misses). Without Au and Ag r²SCAN+rVV10's error is 32%, which would miss. The 31 on bare oxides and graphite were 18% off, which passes (rev-vdW-DF2 was 29% off, and misses). The 20 prefactors of desorption were 1.5 decades off, mostly too high, which only just passes, but is no better than guessing one value for all. The 16 free-energy barriers to a first reaction on metals were 26% off, mostly too low, which misses (rev-vdW-DF2 was 26% off, mostly too low, and misses). The 14 free-energy barriers to a layer's decomposition on metals were 51% off, mostly too high, which misses, and is no better than guessing one value for all (rev-vdW-DF2 was 50% off, and misses). The worst was four times too high, in a perfect layer that left its fragments no free site, and 3 more layers gave no value. The 10 chances that a precursor reacts at a collision were 4.2 decades off, too high in 8, which misses, and is no better than guessing one value for all (rev-vdW-DF2 was 4.0 decades off, too high in 8, and misses). About half of those references are our estimates from the dose that saturates a face, whereas the calculation is for its best site. The 12 chances that H₂ or CH₄ reacts at a collision with a metal were 1.6 decades off, too high in 12, which passes (rev-vdW-DF2 was 1.0 decades off, too high in 10, and passes). The 43 full layers' densities were 27% off, which misses. On metals the outcome was right for 42 of 43 molecules that react on heating, and 18 of 27 that leave whole, which misses. Another 5 of its slowest cases hadn't ended. No rate was checked for a precursor of Mo, Ru or Hf, on a native oxide, or for any precursor on a layer.", "The layer is one packing in a small periodic cell, on an ideal slab, and a missing molecule repeats in every cell. A real layer has a range of gaps, and boundaries and dirt, and can spread aside to make room. A co-reactant can also change it, as by hydrolysing a silane's remaining ligands. So these numbers don't say whether a real film grows. No barrier in a layer has been checked against a measurement.", "Forty cases on layers were searched again, from another seed and with twice the effort. In r²SCAN+rVV10, 76 bound states moved by 0.06 eV on average (5% of the binding), and three were lower by 0.2 to 0.9 eV. 126 reactions' tops moved by 0.15 eV (13% of their mean distance from the gas's level): 12 were lower by 0.2 to 1.3 eV, and 14 higher by 0.2 to 1.0. So the fastest rate at 250 °C moved over a hundredfold on 17 of 75 faces. Both searches share their potentials and their rules for sites, and can miss the same path.", "Outside the rates, energies are electronic ones, extrapolated to no smearing, with no zero-point, thermal or entropy terms and no spin–orbit coupling. They hold for this slab and coverage, and the slab's size wasn't varied for this case.", "These are calculated steps on ideal slabs, and no forecast of whether or where a film grows, even where the methods agree. A rule that we built on such steps called 22 of 50 published cases of selective deposition rightly (44%), where always saying “no selectivity” gets 25.", "The TiSi₂(001) slab isn't in its lowest form. The values here count from the slab as it was prepared, unless they say otherwise. We didn't test whether a state has taken a lower form."], "on_the_full_layer": {"the_layer_alone": {"room_above_the_roomiest_site_Å": 3.2, "loewdin_charges_e": {"mean of all atoms": 0.06}, "work_function_eV": 2.71, "dipole_e_Å": 1.0}, "binding": {"value": {"quantity": "adsorption energy of the whole precursor, which is negative where it binds", "eV": {"r²SCAN+rVV10": -0.74, "optB88-vdW": -0.89, "rev-vdW-DF2": -0.6}, "agreement": "The slab's 3 methods with dispersion agree on the sign, and span 0.29 eV, or 39% of r²SCAN+rVV10's value."}, "held_by": "bonding of its O to the face's Ti", "shortest_distances_Å": {"its O to the face's Ti": 2.2}, "height_of_its_Ru_above_the_undisturbed_layer's_highest_heavy_atom_Å": 1.1}, "reactions": [{"sort": "scission of its Ru–tmm bond", "equation": "Ru(tmm)(CO)₃ → Ru(CO)₃* + tmm*", "outcome": "Its products didn't keep their bonds as DFT relaxed them."}, {"sort": "scission of its Ru–CO bond", "equation": "Ru(tmm)(CO)₃ → Ru(tmm)(CO)₂* + CO*"}, {"sort": "an attack at a lone pair of the inhibitor's O", "equation": "[CH₃O]* + Ru(tmm)(CO)₃ → [CH₃O]Ru(tmm)(CO)₂* + CO"}], "rates": {"celsius": [150, 250, 350], "gas_pressure_Pa": 10, "log10_collisions_with_a_site_per_second": [4.2, 4.2, 4.1], "the_whole_molecule": {"vibrations": "estimated", "entropy_of_adsorption_J_per_mol_K_at_250_C_and_1_bar": -189, "desorption": {"log10_prefactor_per_second_at_250_C": 17.8, "arrhenius_activation_energy_eV_at_250_C": {"r²SCAN+rVV10": 0.68, "rev-vdW-DF2": 0.54, "optB88-vdW": 0.84}, "log10_rate_constant_per_second": {"r²SCAN+rVV10": [9.7, 11.3, 12.3], "rev-vdW-DF2": [11.3, 12.6, "at once"], "optB88-vdW": [7.8, 9.8, 11.0], "spread": [3.5, 2.8, null]}}, "log10_share_of_sites_taken_if_it_did_not_react": {"r²SCAN+rVV10": [-5.5, -7.1, -8.2], "rev-vdW-DF2": [-7.1, -8.4, -9.3], "optB88-vdW": [-3.6, -5.6, -6.9], "spread": [3.5, 2.8, 2.4]}}, "reactions": [{"equation": "Ru(tmm)(CO)₃ → Ru(tmm)(CO)₂* + CO*"}, {"equation": "[CH₃O]* + Ru(tmm)(CO)₃ → [CH₃O]Ru(tmm)(CO)₂* + CO, where the inhibitor's group is in square brackets", "vibrations": "estimated", "over_its_transition_state_from_the_bound_molecule": {"log10_prefactor_per_second_at_250_C": 11.2, "log10_rate_constant_per_second": {"r²SCAN+rVV10": [-1.4, 1.0, 2.6], "rev-vdW-DF2": [-1.7, 0.8, 2.5], "optB88-vdW": [-1.8, 0.7, 2.4], "spread": [0.4, 0.3, 0.2]}}, "log10_rate_per_site_per_second_if_it_were_the_only_reaction": {"r²SCAN+rVV10": [-12.5, -9.9, -8.2], "rev-vdW-DF2": [-13.5, -10.7, -8.9], "optB88-vdW": [-10.3, -8.2, -6.7], "spread": [3.2, 2.5, 2.2]}}]}}, "on_the_layer_with_one_molecule_missing": {"the_layer_alone": {"room_above_the_roomiest_site_Å": 5.7, "work_function_eV": 2.89, "dipole_e_Å": 0.86}, "binding": {"value": {"quantity": "adsorption energy of the whole precursor, which is negative where it binds", "eV": {"r²SCAN+rVV10": -3.27, "optB88-vdW": -3.17, "rev-vdW-DF2": -3.09}, "agreement": "The slab's 3 methods with dispersion agree on the sign, and span 0.18 eV, or 6% of r²SCAN+rVV10's value."}, "held_by": "bonding of its C to the face's Ti, bonding of its O to the face's Ti, bonding of its C to the face's Si and bonding of its Ru to the face's Si", "shortest_distances_Å": {"its C to the face's Si": 2.0, "its O to the face's Ti": 2.05, "its C to the face's Ti": 2.14}, "height_of_its_Ru_above_the_undisturbed_layer's_highest_heavy_atom_Å": -1.7, "bader_charge_of_the_bound_molecule_e": -2.55}, "reactions": [{"sort": "scission of its Ru–tmm bond", "equation": "Ru(tmm)(CO)₃ → Ru(CO)₃* + tmm*", "outcome": "Its products didn't keep their bonds as DFT relaxed them."}], "not_searched": ["No further reaction was searched, since in the learned potential the precursor reacts freely with the face itself."], "rates": {"celsius": [150, 250, 350], "gas_pressure_Pa": 10, "log10_collisions_with_a_site_per_second": [4.2, 4.2, 4.1], "the_whole_molecule": {"vibrations": "estimated", "entropy_of_adsorption_J_per_mol_K_at_250_C_and_1_bar": -218, "desorption": {"log10_prefactor_per_second_at_250_C": 19.3, "arrhenius_activation_energy_eV_at_250_C": {"r²SCAN+rVV10": 3.21, "rev-vdW-DF2": 3.02, "optB88-vdW": 3.11}, "log10_rate_constant_per_second": {"r²SCAN+rVV10": [-18.9, -11.5, -6.6], "rev-vdW-DF2": [-16.7, -9.8, -5.1], "optB88-vdW": [-17.7, -10.6, -5.8], "spread": [2.2, 1.7, 1.5]}}, "log10_share_of_sites_taken_if_it_did_not_react": {"r²SCAN+rVV10": [0.0, 0.0, 0.0], "rev-vdW-DF2": [0.0, 0.0, 0.0], "optB88-vdW": [0.0, 0.0, 0.0], "spread": [0.0, 0.0, 0.0]}}}, "notes_on_the_results": {"doubts": ["No reaction with lasting products was found, which doesn't show that there is none."]}}, "notes_on_the_results": {"doubts": ["This four-layer slab takes a slight (2×1) distortion, which is calculated and not a measured one."]}, "run_times": ["annealing of the layer with the learned potential PET-MAD and D3(BJ), 2 runs (122 to 148 atoms): 403 to 421 s each on 16 vCPUs (AMD EPYC).", "search for the precursor's poses on the layer with the learned potential PET-MAD and D3(BJ), 2 runs (139 to 165 atoms): 676 to 788 s each on 16 vCPUs (AMD EPYC).", "search for the precursor's reaction in the layer with the learned potential PET-MAD and D3(BJ), 4 runs (139 to 165 atoms): 2,579 to 4,505 s each on 16 vCPUs (AMD EPYC, Intel Xeon).", "r²SCAN+rVV10 relaxation of a molecule in the DFT code, with the learned potential PET-MAD choosing the steps, 2 runs (2 to 17 atoms): 14 to 42 s each on 8 vCPUs (AMD EPYC).", "r²SCAN+rVV10 single point of a molecule in the DFT code, with a search for lower electronic states, 2 runs (2 to 17 atoms): 18 to 45 s each on 8 vCPUs (AMD EPYC).", "r²SCAN+rVV10 relaxation, with the learned potential PET-MAD choosing the steps, 11 runs (122 to 165 atoms): 62 to 815 s each on 16 vCPUs (AMD EPYC, Intel Xeon).", "anneals by molecular dynamics, and relaxations with a learned potential, and not DFT, 5 runs (139 to 165 atoms): 112 to 166 s each on one shared H100.", "r²SCAN+rVV10 single point, with a search for lower electronic states, 10 runs (122 to 165 atoms): 698 to 2,260 s each on 16 vCPUs (AMD EPYC, Intel Xeon).", "r²SCAN+rVV10 search for a saddle in the DFT code, with the learned potential PET-MAD choosing the steps, 4 runs (165 atoms): 411 to 3,432 s each on 16 vCPUs (AMD EPYC, Intel Xeon).", "r²SCAN+rVV10 held relaxation, with the learned potential PET-MAD choosing the steps (165 atoms): 767 s on 16 vCPUs (Intel Xeon).", "rev-vdW-DF2 single point, with a search for lower electronic states, 10 runs (122 to 165 atoms): 351 to 1,059 s each on 16 vCPUs (AMD EPYC, Intel Xeon).", "optB88-vdW single point, with a search for lower electronic states, 10 runs (122 to 165 atoms): 333 to 780 s each on 16 vCPUs (AMD EPYC, Intel Xeon).", "rev-vdW-DF2 single point of a molecule in the DFT code, with a search for lower electronic states, 2 runs (2 to 17 atoms): 12 to 36 s each on 8 vCPUs (AMD EPYC).", "optB88-vdW single point of a molecule in the DFT code, with a search for lower electronic states, 2 runs (2 to 17 atoms): 10 to 38 s each on 8 vCPUs (AMD EPYC)."]}